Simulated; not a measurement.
{"formula": "Ca3Pd8Pt", "space_group": "R-3m", "property": "orbital make-up of the electronic states", "method": {"name": "r²SCAN, with Löwdin's projections of the states", "program": "our DFT code", "known_error": "In our tests on 61 crystals, our DFT code and VASP agreed within 0.05 eV on a centre and 1 point on a share nine times in ten, but another choice of orbitals often changes a share by 10 to 60% of itself, and typically moves a centre by 0.1 eV, or by 0.3 for an early metal's d and 0.7 for a metal's p."}, "notes": ["Our DFT code projects the states on free atoms' orbitals, made orthogonal by Löwdin's method, and our own script averages over energy, so counts and shares are approximate.", "A shell's centre is the mean energy of the middle 80% of its filled states, over all its element's atoms, and its marks are the means around their 10% and 90% points. Its count includes its share of the bonds, so a formally empty shell has one too.", "Energies are from the Fermi level, and states are counted down to −12 eV. A shell may have gaps between its marks, so its centre is a mean and needn't be a level. Weight in a distant band can pull a mark far out, and the centre too.", "Densities of states are of both spins, and are converged to about 5%, except beside narrow peaks and in dips. Those at the Fermi level are averaged over about 0.1 eV, so beside a steep edge they take in its tail.", "The rest of the states lies in shells that aren't named, such as most elements' outer s, or in no orbital, as between the atoms. Most metals' empty p shells aren't projected on, so their neighbours' counts and shares take in part of that weight.", "The empty d shell of Ca is projected on for the shares, and not for the counts.", "The d shell of Ca is wide enough to take in part of the neighbours' states, so its weight at the Fermi level can be too high.", "These states are calculated without spin–orbit coupling, which would split Pt 5d."], "values": {"filled_shells": {"Pd 4d": {"electrons_per_atom": 9.4, "centre_eV": -2.64, "lower_mark_eV": -4.4, "upper_mark_eV": -0.9}, "Pt 5d": {"electrons_per_atom": 9.2, "centre_eV": -3.09, "lower_mark_eV": -4.7, "upper_mark_eV": -1.1}}, "states_at_the_fermi_level_per_eV_per_atom": 0.68, "mean_states_per_eV_per_atom_in_ranges_from_the_fermi_level": {"−1.5 to 0 eV": 1.14, "−0.3 to 0 eV": 0.58, "0 to 0.3 eV": 0.59, "0 to 1.5 eV": 0.36}, "shares_at_the_fermi_level_percent": {"Pd 4d": 71, "Pt 5d": 12, "Ca 3d": 4, "the rest": 13}, "states_at_the_fermi_level_per_eV_per_atom_of_its_element": {"Ca 3d": 0.12, "Pd 4d": 0.73, "Pt 5d": 0.97}}, "structure": {"cell": {"a": 5.34, "c": 26.62}, "sites": [["Ca", "3a", 0, 0, 0], ["Ca", "6c", 0, 0, 0.1404], ["Pd", "6c", 0, 0, 0.3326], ["Pd", "18h", 0.1657, 0.8343, 0.2487], ["Pt", "3b", 0, 0, 0.5]], "relaxed_in": "r²SCAN", "starting_structure": "a calculated one from the Open Quantum Materials Database"}, "ground_state": {"method": "r²SCAN", "program": "our DFT code", "energy_above_hull_meV_per_atom": 0, "magnetic_order": "none"}, "notes_on_the_results": {"notes": ["Within 1.5 eV of the Fermi level the density of states, per eV and atom and averaged over about 0.1 eV, is highest (1.98) at −1.15 eV. Within 1.5 eV of the Fermi level it is lowest (0.23) at +1.00 eV."]}, "run_times": {"this_property": ["Our DFT code, r²SCAN single point with density of states, 2 runs (12 atoms, 8×8×8 k-mesh, 15×15×15 k-mesh for the density of states): 45 s each on 16 vCPUs (AMD EPYC).", "Of these, the runs added for the analysis of the shells (methods run: r²SCAN) used 12 vCPU-minutes.", "Of these, the runs added for the analysis of the Fermi level (methods run: r²SCAN) used 12 vCPU-minutes.", "A calculation may also rest on runs that weren't added for it."]}}